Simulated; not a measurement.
{"property": "capture of carriers at a defect's level", "host": "Hf₀.₅Zr₀.₅O₂ in hafnia's polar orthorhombic form, with Hf and Zr in alternate (001) planes", "formula": "HfZrO4", "space_group": "Pc", "defect": "C on a site of O next to Y on a site of Zr", "symbol": "C_O–Y_Zr", "level": "(+1/0)", "lies_on": "site 1 of O's 4 kinds (1 Hf and 2 Zr at a mean 2.11 Å in the crystal)", "method": "Every value is calculated by DFT, and not measured, in our plane-wave PAW DFT code. Each is under its method's name: the screened hybrid HSE06; DD-r²SCAN, which is r²SCAN with a share of 1/ε∞ = 0.205 of unscreened exact exchange; the middle-range hybrid HISS; or plain r²SCAN, whose gap is too narrow. The cell has 144 sites, on r²SCAN's lattice, with one mean-value k-point and smooth cutoffs centred on 510 eV (HSE06 and HISS) and 540 eV (DD-r²SCAN and r²SCAN). Each charge's start came from a search of many sites, shapes and spins in r²SCAN and HSE06, on an earlier build. HSE06 relaxed those starts. To find two states that a downhill path joins, one charge's structure is then given the other charge and relaxed. Each method relaxed both states at those spins, and followed each along the line through the minima, with closed shells kept unpolarised. Lower electronic states were searched for at both minima's structures, and not at the other points. The points take a looser SCF tolerance than the default, which moved a test's energy by under 0.2 meV. Where the carrier leaves its orbital on the defect, the difference of the two curves is extended as a straight line. Levels have Kumagai and Oba's correction (Phys. Rev. B 89, 195205), and count from that method's own band edges. The ions beyond the cell are added, as a second vibration that a point charge displaces, to the relaxation energies, Huang–Rhys factors, light, barriers and cross-sections. Cross-sections follow Alkauskas, Yan and Van de Walle (Phys. Rev. B 90, 075202), on each method's anharmonic curves. All take HSE06's electron–phonon coupling with the bands within 26 meV of the edge, uncorrected for the cell's charge, and a point charge's Sommerfeld factor at HSE06's harmonic mean mass. That analysis is by our own code. There is no spin–orbit coupling, dispersion term, vibrational entropy or narrowing of the gap by vibrations.", "lab_check": {"result": "This kind missed most of the marks that were set before it was compared with measurements. Only its levels passed. The figures are HSE06's, mostly for Si, Ge and GaN, and no gate oxide or silicon nitride was checked.", "levels": "Passed in HSE06 and DD-r²SCAN, and missed in the other two. 55 of 57 were found, and missed by 0.13 eV on average (10% of the gap), and by up to 0.67. DD-r²SCAN's missed by 0.13, HISS's by 0.18 and r²SCAN's by 0.28. Differences within a host missed by 0.14 eV, which is 90% of their mean size, though those over 0.2 eV had the right sign in 93% of pairs. The only three in oxides (Ga₂O₃ and ZnO) were all about 0.4 eV too shallow (34 to 71% of their depth). HSE06's gaps of GaN and AlN are 8% too narrow, and the other hybrids' 5 to 16% too wide. Oxides' gaps may be further off.", "relaxation_energies": "Missed. 20 were too large by 0.17 eV on average (53% of the measured mean), as an offset and not a factor, and the other hybrids' were larger still. In GaN about 0.07 eV of that comes from how the measured ones are defined. Changes within a host were good to 28%, and those over 0.1 eV had the right sign in 96% of pairs. Ten phonon energies were 37% too low, largely as they leave out the ions beyond the cell.", "light": "Missed. All 16 energies were too low, by 0.45 eV on average (17%; DD-r²SCAN's missed by 12% and HISS's by 11%) and by up to 1.3 in ZnO, though changes over 0.2 eV within a host all had the right sign. Ten widths in GaN were within 11% on average, but their order was unreliable.", "cross_sections": "Missed badly. 30 of 44 got a value. The 16 that release under three times their relaxation energy were off by a median factor of 10, and by up to 10⁵. The other 14 were off by a median factor of about 6,000, and by up to 10¹⁰ or more, nearly all too low, as were all 7 at attractive centres.", "barriers": "Missed. The cross-sections' own had a value for only 11, which missed by 0.02 eV on average, or as much as their size. Of the 16 classical barriers on the curves, 8 were under 0.1 eV, and the rest were 0.12 to 2.3 eV. So a high barrier or a small cross-section here doesn't show that the real capture is slow."}, "known_error": "A random sample, of 69 levels of 25 defects, was repeated in HSE06 in a cell about twice as large, at one k-point. In gaps over 2 eV the levels moved by 0.3% of the gap on average, the relaxation energies by 1.5% of their mean and the barriers by 5% of theirs. In narrower gaps those were 1.3%, 7% and 27%, the last mostly in a few cases. Cross-sections typically moved under twofold, but at worst by over 10⁵ (in Ge). By the later, fuller set of those repeats, about one in nine distances between the minima, and one in seven Huang–Rhys factors, moved by 10% or more. Searching 26 crossings in all coordinates changed their barriers by about 20% of their mean, and lowered 5 by over 0.1 eV. In a small cell, VASP's HSE06 repeated 172 sums of the two relaxation energies to 0.3% of their mean in the wider gaps, and to 0.5% in the narrower. In one more it ended in another electronic state, and was 55% higher. A barrier that rests on an extended curve is rough. Searching 61 defects again, with three times the random moves, found a lower state at 7 of their 183 stable charges (4%).", "definitions": "Q is the mass-weighted distance along the straight line from the higher charge's minimum (x = 0) to the lower's (x = 1). A charge's relaxation energy is its energy at the other's structure above its own minimum. Its phonon energy is from the cell's curvature along Q about that minimum, and its Huang–Rhys factor counts the phonons in its relaxation. A barrier on the curves is the least classical energy at which the two states meet, with the carrier at its band's edge. Tunnelling or a crossing off the line can make a real activation energy far lower, and a repulsive centre's field adds to it. Marcus's is (released − λ)²/4λ, for the mean relaxation energy λ, where the two are within twofold. A capture is inverted if it releases more than the final charge's relaxation energy. Light's energies are vertical ones, between the level and that band's edge. They're given where they lie in the gap and both charges keep the carrier on the defect, and don't show that it glows. A width is at half height, for a Gaussian. It takes one vibration along the line for all those in the cell, and so is narrower than they would give wherever soft and stiff ones both take part. A cross-section is for direct capture by many phonons alone, into one final structure, and is the coefficient over √(3kT/m), with the density-of-states mass. It leaves out capture through excited or hydrogen-like states, other vibrations, Auger capture and light, so a real one can be far larger. The carrier is taken to be in its band, though many oxides trap holes by themselves. A host's atom between the sites, with an empty site beside it, has sometimes just swung aside by about 1 Å, with its bonds whole. A small v is a vacancy.", "notes_with_values_in_HSE06_unless_they_name_another_method": ["In this host HSE06 traps a hole with no defect, about 0.35 eV from its band's edge. So a defect binds one only by as much as its level is deeper than that.", "Some of these results are doubtful; see the notes after them."], "band_gap_eV": {"HSE06": 5.62, "DD-r²SCAN": 6.33, "HISS": 6.49, "r²SCAN": 4.47}, "level_above_valence_band_eV": {"HSE06": 4.65, "DD-r²SCAN": 5.0, "HISS": 5.34, "r²SCAN": 3.79}, "distance_between_the_minima_u½Å": {"HSE06": 2.58, "DD-r²SCAN": 2.62, "HISS": 2.63, "r²SCAN": 2.53}, "longest_move_of_an_atom_Å": {"HSE06": 0.33, "DD-r²SCAN": 0.34, "HISS": 0.34, "r²SCAN": 0.32}, "part_of_each_relaxation_energy_from_ions_beyond_the_cell_eV": 0.29, "states": [{"charge": 1, "net_spin_μB": 0, "structure_in_HSE06": "One Y lies on a 7-fold site of Zr, with 7 O at 2.20 to 2.85 Å and 1 C at 2.62 Å. One C lies between the sites, with 2 O at 1.47 to 1.48 Å, 2 Hf at 2.10 to 2.31 Å and 1 Y at 2.62 Å. A 3-fold site of O is empty, 1.95 Å from the Y and 1.67 Å from the C. Those two atoms are 2.62 Å apart.", "relaxation_energy_eV": {"HSE06": 1.05, "DD-r²SCAN": 1.09, "HISS": 1.14, "r²SCAN": 0.98}, "phonon_energy_meV": {"HSE06": 31, "DD-r²SCAN": 31, "HISS": 32, "r²SCAN": 30}, "Huang_Rhys_factor": {"HSE06": 28.0, "DD-r²SCAN": 29.0, "HISS": 30.0, "r²SCAN": 26.0}}, {"charge": 0, "net_spin_μB": 1, "structure_in_HSE06": "One Y lies on a 7-fold site of Zr, with 6 O at 2.22 to 2.44 Å and 1 C at 2.61 Å. One C lies between the sites, with 2 O at 1.46 to 1.48 Å, 2 Hf at 2.09 to 2.31 Å and 1 Y at 2.61 Å. A 3-fold site of O is empty, 1.86 Å from the Y and 1.74 Å from the C. Those two atoms are 2.61 Å apart.", "relaxation_is_a_rough_one_from_an_extended_curve_in": "r²SCAN", "relaxation_energy_eV": {"HSE06": 1.0, "DD-r²SCAN": 1.05, "HISS": 1.1, "r²SCAN": 0.91}, "phonon_energy_meV": {"HSE06": 31, "DD-r²SCAN": 32, "HISS": 33, "r²SCAN": 30}, "Huang_Rhys_factor": {"HSE06": 26.0, "DD-r²SCAN": 28.0, "HISS": 28.0, "r²SCAN": 24.0}}], "electron_capture": {"reaction": "C_O–Y_Zr(+1) + e⁻ → C_O–Y_Zr(0)", "centre": "attractive", "energy_released_eV": {"HSE06": 0.96, "DD-r²SCAN": 1.33, "HISS": 1.16, "r²SCAN": 0.67}, "barrier_rests_on_an_extended_curve_in": "DD-r²SCAN, HISS and r²SCAN", "barrier_on_the_curves_eV": {"HSE06": 0.0, "DD-r²SCAN": 0.02, "HISS": 0.0, "r²SCAN": 0.02}, "Marcus's_barrier_eV": {"HSE06": 0.0, "DD-r²SCAN": 0.02, "HISS": 0.0, "r²SCAN": 0.02}, "emitted_light_eV": {"DD-r²SCAN": 0.27, "HISS": 0.05}, "absorbed_light_that_frees_the_carrier_eV": {"HSE06": 2.02, "DD-r²SCAN": 2.42, "HISS": 2.3, "r²SCAN": 1.65}, "doubts_on_the_cross_section": "A value over 2.4e-14 cm² passes what s-wave scattering allows at 300 K, so it only shows that the capture is very fast.", "direct_multiphonon_cross_section_at_300_K_cm²": {"HSE06": 5.2e-14, "DD-r²SCAN": 3.3e-14, "HISS": 5.2e-14, "r²SCAN": 2.6e-14}, "its_range_among_the_hybrids_in_decades": 0.2, "in_HSE06": {"coupling_eV_per_u½Å": 0.017, "coupling_taken_at": "C_O–Y_Zr(0)", "Sommerfeld_factor_at_300_K": 9.2, "coefficient_at_300_K_cm³_per_s": 4.5e-07, "cross_section_cm²": {"150 K": 1.2e-13, "450 K": 3e-14}, "its_activation_energy_near_300_K_eV": -0.03}}, "hole_capture": {"reaction": "C_O–Y_Zr(0) + h⁺ → C_O–Y_Zr(+1)", "centre": "neutral", "energy_released_eV": {"HSE06": 4.65, "DD-r²SCAN": 5.0, "HISS": 5.34, "r²SCAN": 3.79}, "barrier_on_the_curves_eV": {"HSE06": "over 2.5", "DD-r²SCAN": "over 2.5", "HISS": "over 2.5", "r²SCAN": "over 2.5"}, "Marcus's_barrier_eV": {"HSE06": "over 2.5", "DD-r²SCAN": "over 2.5", "HISS": "over 2.5", "r²SCAN": 2.14}, "emitted_light_eV": {"HSE06": 3.6, "DD-r²SCAN": 3.91, "HISS": 4.2, "r²SCAN": 2.81}, "its_width_at_0_K_eV": {"HSE06": 0.51, "DD-r²SCAN": 0.52, "HISS": 0.53, "r²SCAN": 0.49}, "absorbed_light_that_frees_the_carrier_eV": {"DD-r²SCAN": 6.06, "HISS": 6.44}, "doubts_on_the_cross_section": "In HSE06 the capture releases over three times its relaxation energy, where one vibration gives far too little, and other routes usually take over.", "direct_multiphonon_cross_section_at_300_K_cm²": {"HSE06": "under 1e-24", "DD-r²SCAN": "under 1e-24", "HISS": "under 1e-24", "r²SCAN": "under 1e-24"}, "in_HSE06": {"coupling_eV_per_u½Å": 0.0036, "coupling_taken_at": "C_O–Y_Zr(+1)", "Sommerfeld_factor_at_300_K": 1.0}}, "agreement_between_methods": {"the_level_lies": {"in the gap's upper half": "HSE06, DD-r²SCAN, HISS and r²SCAN"}, "the_lower_barrier_on_the_curves_is": {"the electron's": "HSE06, DD-r²SCAN, HISS and r²SCAN"}, "the_electron's_capture_is": {"not inverted": "HSE06 and r²SCAN", "inverted": "DD-r²SCAN and HISS"}, "the_hole's_capture_is": {"inverted": "HSE06, DD-r²SCAN, HISS and r²SCAN"}, "range_of_λ_among_the_hybrids_as_percent_of_its_mean": 9}, "atoms_in_HSE06": {"orbital_that_takes_the_carrier": "By Löwdin's projections at x = 0.5 and one k-point, which can make like atoms differ, it has 41% on Zr1 (mostly d), 15% on Y1 (mostly d) and 7% on Hf3 (mostly d), and 5% on the half of the atoms that is furthest from the defect.", "bonds_and_near_distances_that_change_most_Å_from_+1_to_0": ["O10–Y1 2.851 → 3.113", "O11–Hf5 2.281 → 2.188", "Zr1–O12 2.202 → 2.283", "O10–Hf4 2.118 → 2.042", "O10–Hf3 2.189 → 2.116", "Zr1–O13 2.002 → 2.074"], "columns": "atom | place at x = 0, in Å from the defect's middle | move to x = 1, in Å | moments at x = 0 and 1, in μB | Bader charges likewise", "nearest_atoms": ["Y1 | -0.49 0.92 0.99 | 0.03 -0.07 -0.03 | 0.00 0.15 | 2.26 2.20", "C1 | 0.28 -0.16 -1.27 | -0.02 0.02 -0.07 | 0.00 0.03 | -0.08 -0.07", "O1 | -0.89 -0.09 -2.16 | -0.01 0.01 -0.06 | 0.00 0.01 | -1.25 -1.26", "O2 | 1.33 -0.74 -2.15 | 0.00 0.01 -0.04 | 0.00 0.00 | -1.25 -1.25", "Hf1 | -0.38 -2.12 -1.60 | 0.00 0.01 0.03 | 0.00 0.04 | 2.57 2.55", "O3 | 0.81 2.05 2.35 | 0.02 -0.04 -0.01 | 0.00 0.00 | -1.39 -1.40", "O4 | -2.36 -0.14 0.20 | 0.00 -0.01 -0.02 | 0.00 0.00 | -1.38 -1.38", "O5 | -1.70 2.36 -0.31 | 0.00 -0.01 -0.01 | 0.00 0.00 | -1.40 -1.40", "O6 | -1.26 -0.12 2.89 | 0.03 0.03 0.04 | 0.00 0.01 | -1.38 -1.40", "Hf2 | 2.26 1.03 -1.45 | -0.01 0.00 -0.01 | 0.00 0.00 | 2.71 2.70", "Zr1 | 2.12 -1.83 1.06 | -0.10 0.04 0.01 | 0.00 0.39 | 2.71 2.31", "O7 | -1.88 2.33 2.30 | 0.01 0.00 -0.01 | 0.00 0.00 | -1.39 -1.39", "O8 | 1.08 2.24 -0.24 | -0.01 0.00 -0.01 | 0.00 0.00 | -1.37 -1.37", "O9 | 0.96 -3.01 -0.25 | -0.03 -0.08 -0.02 | 0.00 0.03 | -1.40 -1.42", "O10 | 1.29 -0.64 2.58 | 0.15 -0.09 0.28 | 0.00 0.05 | -1.41 -1.41", "O11 | 0.76 -3.10 2.29 | 0.02 -0.09 0.04 | 0.00 0.03 | -1.40 -1.41", "Hf3 | -0.32 -1.75 3.56 | 0.03 0.00 -0.03 | 0.00 0.09 | 2.77 2.73", "Hf4 | 2.30 0.98 3.52 | 0.03 0.00 0.03 | 0.00 0.01 | 2.79 2.78", "O12 | 3.62 -2.77 -0.26 | -0.03 0.00 -0.02 | 0.00 0.01 | -1.39 -1.39", "O13 | 3.38 -2.77 2.30 | 0.00 0.01 0.00 | 0.00 0.01 | -1.36 -1.37", "Hf5 | 2.33 -4.14 3.58 | 0.00 0.02 -0.02 | 0.00 0.01 | 2.78 2.78"]}, "curves_in_HSE06": {"columns": "x | Q in u½Å | the cell's energy in eV above its own minimum, of C_O–Y_Zr(+1) | of C_O–Y_Zr(0). Brackets mark a point that the curve leaves out, as one charge's electrons are changing their state there or before it, and a dash one that wasn't obtained.", "points": ["-1.85 | -4.77 | 2.598 | –", "-1.35 | -3.49 | 1.398 | –", "-0.88 | -2.28 | 0.599 | –", "-0.43 | -1.10 | 0.140 | (1.017)", "0.00 | 0.00 | 0.000 | 0.709", "0.25 | 0.65 | 0.048 | 0.415", "0.50 | 1.29 | 0.192 | 0.189", "0.75 | 1.94 | 0.431 | 0.048", "1.00 | 2.58 | 0.764 | 0.000", "1.43 | 3.68 | 1.546 | 0.146", "1.86 | 4.81 | 2.610 | 0.604", "2.31 | 5.97 | 3.959 | 1.400", "2.78 | 7.19 | 5.646 | 2.598"]}, "host_crystal": {"primitive_cell_Å": ["0.0000 5.0511 0.0000", "-0.0077 0.0000 5.0781", "5.2654 0.0000 -0.0080"], "supercell_matrix": [[-2, 1, -1], [1, -2, -1], [-1, -2, 1]], "nearest_image_Å": 12.5, "means_over_directions_in_r²SCAN": {"optical_permittivity": 4.88, "static_permittivity": 23.6, "mean_longitudinal_optical_phonon_meV": 83}, "masses_of_one_band_and_valley_in_HSE06": {"electron": {"density_of_states": 1.8, "harmonic_mean": 1.8}, "hole": {"density_of_states": 2.5, "harmonic_mean": 1.7}}}, "notes_on_the_results": {"notes_with_values_in_HSE06_unless_they_name_another_method": ["In C_O–Y_Zr(+1), C has left its site.", "This C_O–Y_Zr(0) lies 1.33 eV above the lowest that was found at that charge, which lies on site 2 of O's 4 kinds (2 Hf and 1 Zr at a mean 2.11 Å in the crystal). The level between the two charges' lowest states, which needs a change of site, is at 3.32 eV from the valence band's edge.", "In C_O–Y_Zr(0), C has left its site.", "C_O–Y_Zr(0) is never the lowest charge (a negative U), by at least 0.01 eV: +1 and -1 are equal at 3.32 eV from the valence band's edge, though their lowest states and its own aren't all on one kind of site."]}, "run_times": ["HSE06 relaxation and search for lower electronic states in our DFT code, 4 runs (144 atoms): 33 to 42 s each on one H100.", "HSE06 in our DFT code: both charges' relaxations, the points of both curves, and the searches for lower electronic states (144 atoms): 232 s on one H100.", "HSE06 relaxation of the perfect supercell, and band edges in the primitive cell, in our DFT code (144 atoms): 24 s on one H200.", "HSE06 electron–phonon couplings with the band edges in our DFT code (144 atoms): 140 s on one H100.", "DD-r²SCAN in our DFT code: both charges' relaxations, the points of both curves, and the searches for lower electronic states (144 atoms): 259 s on one H100.", "DD-r²SCAN relaxation of the perfect supercell, and band edges in the primitive cell, in our DFT code (144 atoms): 24 s on one H200.", "HISS in our DFT code: both charges' relaxations, the points of both curves, and the searches for lower electronic states (144 atoms): 280 s on one H100.", "HISS relaxation of the perfect supercell, and band edges in the primitive cell, in our DFT code (144 atoms): 34 s on one H200.", "r²SCAN in our DFT code: both charges' relaxations, the points of both curves, and the searches for lower electronic states (144 atoms): 1,972 s on 32 vCPUs (Intel Xeon Platinum 8259CL).", "r²SCAN relaxation of the perfect supercell, and band edges in the primitive cell, in our DFT code (144 atoms): 17 s on 32 vCPUs (AMD EPYC)."]}